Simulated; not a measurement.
{"material": "amorphous SiO₂/largely crystalline HfO₂ with an oxide layer of 75% Bi and 25% La", "family": "dipole layers between amorphous silica and largely crystalline hafnia", "design": {"dopant": "La", "codopant": "Bi", "share": 75}, "added_cations_1e14_per_cm2": {"Bi": 5.44, "La": 1.81}, "method": "Learned potentials made this structure. NEP89 quenched the two films, and PET-MAD relaxed them, and then, with every mass set to 25 u, melted the middle of the stack at 5000 K, held it at 3200 K for 4.5 ps, cooled it to 1400 K in 9 ps and then to 100 K, and relaxed it. r²SCAN at 500 eV (PAW, Γ point, dipole correction) then relaxed it for up to 12 steps, towards 0.12 eV/Å. Atoms tagged 0 stayed where the potentials put them, and those tagged 2 moved as one body. The undoped stacks' and crystalline oxides' values were calculated beforehand in the DFT code, with the same PAW files. A threshold shift is the vacuum step of a blank, which is the same stack with a layer of HfO₂, less this stack's.", "check_against_measurements": "This method missed its check: for six elements, differences between mean shifts were 0.32 V off, where 0.25 was allowed and predicting no change gives 0.44. That supports a large change's direction, and not its size. The other quantities are unchecked. No measured shift was compared for Bi.", "limits": "There is no silicon channel, gate metal or fixed charge, and the layer was put at the interface by hand. The potentials have no explicit long-range electrostatics. PET-MAD's energies favour large dipoles more than r²SCAN's do, so it probably exaggerates differences between layers. The slab's free faces can set its gap. The melt's height is fixed by an assumed volume for each oxide, which the added thickness mostly repeats.", "note": "This is one small glass. Its step scatters from glass to glass by 0.6 to 1.2 V, depending on the layer, so only the mean of many is a prediction. A state's shares are as the DFT code divides it among the atoms, and another division would give other shares.", "zero_of_the_shifts": "The blank only adds HfO₂ to HfO₂, which should shift nothing, yet its vacuum step lies 0.26 ± 0.05 V from that of the stack with no layer, for an unknown cause. So the zero of these shifts is unsure by about that much, and those from the blank were mostly more negative than the measured ones.", "threshold_shift_of_all_cells_V": {"mean": -0.705, "standard_error": 0.06, "cells": 126, "mean_from_the_stack_with_no_layer": -0.448}, "r2SCAN": {"vacuum_step_hafnia_less_silica_eV": 0.189, "slab_gap_eV": 3.348, "highest_filled_state_shares": {"Si": 0.0, "O": 0.78, "Hf": 0.05, "La": 0.0, "Bi": 0.16}, "lowest_empty_state_shares": {"Si": 0.01, "O": 0.45, "Hf": 0.05, "La": 0.02, "Bi": 0.47}, "threshold_shift_V": -1.717, "largest_force_left_eV_per_angstrom": 0.112, "dopants": {"Bi": {"effective_coordination_number": 3.84, "oxygen_bond_angstrom": 2.185, "share_of_its_oxygens_on_Si": 0.1, "share_of_its_oxygens_on_Hf": 0.81}, "La": {"effective_coordination_number": 5.36, "oxygen_bond_angstrom": 2.447, "share_of_its_oxygens_on_Si": 0.08, "share_of_its_oxygens_on_Hf": 0.83}}, "Si_O_Si_bridges": 46, "oxygens_on_one_Si": 4, "O_O_bonds": 0}, "structure_from_the_learned_potentials": {"cell_angstrom": [10.5, 10.5, 30.0], "elements": "Si O O O O O O O O O Si O Si O O Si Si Si O O O O Si O O O O O Si O O Si O O O Si Si O O O O O O O O Si O Si O O Si Si Si O Si Si Si Si O O Si O O Si O O O Si O O Si O O O Hf Hf Hf O O Hf Hf O O O O Hf O O O Hf O O Hf O O O Hf O O Hf Hf Hf O Hf O O O O Hf O Hf O O O Hf Hf O O O O Hf O Hf O Hf O O O O Hf O O O O O O O Hf O O O O Hf Hf La Bi Bi O Bi O O O O Bi O O Bi O O O O La O Bi", "tags": "10111111100010110000100100100100111111000100100010111111100011001100011121121111111122221112121212122121122122222111212221212212122211211121122211111111111111111111", "positions_angstrom": [[6.75, 4.192, 11.798], [1.604, 3.578, 8.789], [9.045, 1.691, 9.647], [0.84, 0.13, 10.259], [7.562, 5.541, 12.219], [8.163, 9.779, 10.108], [3.254, 9.915, 16.557], [5.832, 4.585, 10.499], [5.618, 9.42, 10.682], [5.848, 6.997, 9.152], [1.526, 3.075, 7.256], [8.261, 9.441, 5.525], [9.245, 2.472, 11.018], [1.726, 1.472, 7.191], [9.815, 6.86, 12.089], [0.504, 7.881, 11.762], [8.939, 3.014, 6.171], [4.393, 4.19, 7.198], [9.164, 0.213, 7.648], [5.529, 4.785, 6.14], [4.029, 0.957, 10.672], [5.599, 0.946, 6.354], [9.341, 0.075, 6.031], [9.977, 1.461, 12.098], [7.541, 5.536, 7.709], [2.897, 3.779, 6.593], [3.846, 2.452, 12.879], [0.413, 10.182, 5.769], [8.28, 0.438, 8.969], [1.927, 7.381, 12.333], [4.138, 5.215, 8.431], [7.196, 8.347, 6.157], [1.868, 5.129, 11.074], [7.399, 8.009, 11.901], [9.832, 9.329, 17.074], [0.578, 0.299, 11.856], [1.508, 9.303, 9.591], [5.981, 3.86, 13.183], [1.435, 9.415, 8.009], [3.192, 10.084, 6.12], [8.231, 4.339, 5.468], [9.301, 0.469, 19.524], [5.116, 2.912, 7.894], [6.744, 0.899, 8.683], [8.394, 6.642, 9.886], [7.1, 5.345, 6.15], [7.702, 2.66, 7.195], [7.386, 6.855, 8.653], [3.013, 9.119, 10.159], [7.171, 6.848, 5.47], [1.296, 3.805, 10.357], [4.944, 5.767, 9.745], [3.067, 1.622, 11.78], [7.81, 3.019, 11.511], [4.342, 10.031, 9.95], [8.325, 6.766, 11.491], [7.096, 9.52, 11.343], [1.708, 10.411, 6.752], [7.702, 8.119, 7.687], [9.097, 1.572, 5.379], [5.004, 2.77, 13.974], [3.484, 5.613, 13.364], [4.488, 10.1, 8.35], [6.295, 1.896, 7.492], [0.644, 8.054, 10.152], [0.161, 9.335, 12.449], [5.653, 8.899, 6.175], [4.717, 10.113, 6.74], [10.487, 3.394, 6.682], [10.216, 3.737, 10.721], [2.848, 6.085, 11.957], [2.028, 2.584, 11.064], [4.705, 5.969, 24.62], [6.318, 5.91, 21.028], [5.161, 5.743, 18.162], [6.144, 9.472, 23.094], [10.269, 2.496, 19.301], [0.984, 0.316, 15.36], [3.872, 1.082, 18.523], [7.378, 7.57, 20.449], [2.493, 7.797, 20.426], [8.824, 5.958, 20.707], [6.37, 2.539, 20.993], [9.664, 6.308, 17.353], [2.264, 5.971, 24.569], [0.894, 2.471, 23.088], [9.956, 9.471, 24.62], [5.029, 0.722, 22.802], [6.48, 1.072, 18.911], [6.584, 10.07, 14.549], [6.356, 4.224, 18.954], [10.278, 7.721, 22.806], [9.604, 7.608, 15.758], [5.03, 7.72, 22.807], [3.628, 9.433, 20.142], [10.28, 4.222, 22.804], [10.484, 9.408, 19.047], [2.264, 2.471, 24.562], [3.693, 6.449, 19.54], [8.81, 4.22, 24.197], [6.147, 2.471, 23.099], [7.627, 0.865, 20.523], [9.956, 5.97, 24.62], [10.285, 6.041, 19.338], [9.115, 8.084, 19.553], [5.03, 4.22, 22.806], [2.305, 0.719, 22.607], [9.987, 2.072, 17.288], [0.895, 5.972, 23.094], [2.264, 9.475, 24.567], [3.558, 4.218, 24.194], [7.515, 2.474, 24.576], [7.558, 4.216, 22.613], [8.088, 8.583, 14.821], [2.597, 0.698, 20.408], [7.667, 4.286, 20.503], [7.557, 0.726, 22.613], [3.795, 2.296, 20.731], [7.556, 7.721, 22.612], [4.705, 9.47, 24.618], [3.558, 0.719, 24.192], [1.127, 2.28, 20.843], [6.144, 5.97, 23.096], [0.97, 7.709, 15.17], [3.559, 7.719, 24.196], [7.514, 9.474, 24.567], [6.731, 9.491, 20.871], [2.308, 4.222, 22.608], [9.02, 4.254, 18.864], [8.809, 7.72, 24.196], [9.958, 2.469, 24.617], [10.278, 0.72, 22.802], [8.849, 2.589, 20.726], [3.971, 3.992, 18.296], [4.705, 2.468, 24.621], [6.685, 5.606, 16.685], [1.166, 7.699, 18.885], [5.12, 2.548, 19.266], [7.515, 5.972, 24.569], [6.886, 10.365, 16.483], [1.158, 6.119, 20.95], [2.307, 7.72, 22.612], [0.894, 9.471, 23.092], [8.81, 0.72, 24.197], [6.412, 6.647, 14.59], [2.369, 1.319, 16.939], [2.914, 5.091, 15.392], [1.104, 9.518, 20.885], [2.339, 9.25, 14.731], [4.335, 3.559, 15.219], [5.705, 1.434, 14.444], [6.199, 7.474, 18.776], [7.197, 10.483, 12.588], [9.366, 0.594, 15.991], [2.054, 0.564, 12.531], [8.707, 5.997, 14.931], [8.514, 4.585, 16.656], [1.306, 0.67, 18.715], [5.286, 8.65, 14.513], [0.941, 4.274, 18.968], [4.041, 6.422, 10.909], [5.335, 9.673, 18.035], [4.256, 6.307, 16.337], [2.665, 4.378, 20.276]]}, "structure_after_r2SCAN": {"cell_angstrom": [10.5, 10.5, 30.0], "elements": "Si O O O O O O O O O Si O Si O O Si Si Si O O O O Si O O O O O Si O O Si O O O Si Si O O O O O O O O Si O Si O O Si Si Si O Si Si Si Si O O Si O O Si O O O Si O O Si O O O Hf Hf Hf O O Hf Hf O O O O Hf O O O Hf O O Hf O O O Hf O O Hf Hf Hf O Hf O O O O Hf O Hf O O O Hf Hf O O O O Hf O Hf O Hf O O O O Hf O O O O O O O Hf O O O O Hf Hf La Bi Bi O Bi O O O O Bi O O Bi O O O O La O Bi", "tags": "10111111100010110000100100100100111111000100100010111111100011001100011121121111111122221112121212122121122122222111212221212212122211211121122211111111111111111111", "positions_angstrom": [[6.753, 4.196, 11.757], [1.604, 3.578, 8.789], [9.038, 1.694, 9.637], [0.829, 0.136, 10.232], [7.565, 5.541, 12.16], [8.164, 9.755, 10.069], [3.199, 9.975, 16.458], [5.855, 4.568, 10.439], [5.612, 9.404, 10.67], [5.848, 6.997, 9.152], [1.526, 3.075, 7.256], [8.261, 9.441, 5.525], [9.242, 2.47, 11.013], [1.726, 1.472, 7.191], [9.824, 6.853, 12.07], [0.506, 7.879, 11.738], [8.939, 3.014, 6.171], [4.393, 4.19, 7.198], [9.164, 0.213, 7.648], [5.529, 4.785, 6.14], [4.028, 0.962, 10.645], [5.599, 0.946, 6.354], [9.341, 0.075, 6.031], [9.984, 1.465, 12.086], [7.541, 5.536, 7.709], [2.897, 3.779, 6.593], [3.856, 2.397, 12.897], [0.413, 10.182, 5.769], [8.28, 0.438, 8.969], [1.94, 7.403, 12.286], [4.138, 5.215, 8.431], [7.196, 8.347, 6.157], [1.841, 5.159, 11.035], [7.401, 8.007, 11.863], [9.813, 9.387, 16.891], [0.576, 0.297, 11.833], [1.502, 9.301, 9.588], [5.933, 3.921, 13.116], [1.435, 9.415, 8.009], [3.192, 10.084, 6.12], [8.231, 4.339, 5.468], [9.203, 0.581, 19.313], [5.116, 2.912, 7.894], [6.744, 0.899, 8.683], [8.417, 6.647, 9.861], [7.1, 5.345, 6.15], [7.702, 2.66, 7.195], [7.386, 6.855, 8.653], [3.007, 9.115, 10.154], [7.171, 6.848, 5.47], [1.295, 3.812, 10.356], [4.948, 5.76, 9.74], [3.075, 1.621, 11.768], [7.81, 3.013, 11.511], [4.336, 10.026, 9.951], [8.339, 6.77, 11.467], [7.1, 9.521, 11.312], [1.708, 10.411, 6.752], [7.702, 8.119, 7.687], [9.097, 1.572, 5.379], [5.015, 2.819, 13.956], [3.423, 5.584, 13.349], [4.488, 10.1, 8.35], [6.295, 1.896, 7.492], [0.631, 8.05, 10.125], [0.141, 9.333, 12.408], [5.653, 8.899, 6.175], [4.717, 10.113, 6.74], [10.487, 3.394, 6.682], [10.215, 3.729, 10.706], [2.83, 6.08, 11.944], [2.053, 2.613, 11.068], [4.627, 6.089, 24.446], [6.244, 6.019, 20.84], [5.107, 5.868, 18.04], [6.066, 9.592, 22.919], [10.188, 2.595, 19.12], [0.956, 0.325, 15.175], [3.78, 1.216, 18.358], [7.315, 7.683, 20.285], [2.408, 7.925, 20.26], [8.754, 6.061, 20.533], [6.287, 2.66, 20.815], [9.586, 6.379, 17.191], [2.186, 6.091, 24.395], [0.816, 2.591, 22.914], [9.878, 9.591, 24.446], [4.951, 0.842, 22.628], [6.393, 1.209, 18.738], [6.56, 10.109, 14.479], [6.281, 4.328, 18.781], [10.2, 7.841, 22.631], [9.57, 7.653, 15.602], [4.952, 7.84, 22.632], [3.552, 9.566, 19.993], [10.202, 4.342, 22.63], [10.405, 9.516, 18.879], [2.186, 2.592, 24.387], [3.632, 6.611, 19.384], [8.732, 4.34, 24.023], [6.069, 2.591, 22.924], [7.548, 0.987, 20.346], [9.878, 6.091, 24.446], [10.213, 6.155, 19.166], [9.045, 8.187, 19.376], [4.952, 4.34, 22.632], [2.227, 0.839, 22.432], [9.98, 2.177, 17.07], [0.817, 6.092, 22.92], [2.186, 9.595, 24.392], [3.48, 4.339, 24.02], [7.437, 2.594, 24.402], [7.48, 4.337, 22.439], [8.043, 8.629, 14.686], [2.513, 0.825, 20.251], [7.591, 4.391, 20.338], [7.479, 0.846, 22.439], [3.711, 2.422, 20.569], [7.478, 7.841, 22.438], [4.627, 9.59, 24.443], [3.48, 0.839, 24.018], [1.045, 2.397, 20.654], [6.066, 6.09, 22.922], [0.956, 7.668, 15.048], [3.481, 7.839, 24.021], [7.436, 9.594, 24.392], [6.652, 9.61, 20.664], [2.23, 4.343, 22.433], [8.942, 4.344, 18.692], [8.731, 7.84, 24.022], [9.88, 2.59, 24.443], [10.2, 0.84, 22.628], [8.78, 2.692, 20.55], [3.864, 4.135, 18.104], [4.627, 2.588, 24.446], [6.634, 5.728, 16.56], [1.095, 7.815, 18.71], [5.03, 2.67, 19.094], [7.437, 6.092, 24.394], [6.861, 10.353, 16.399], [1.085, 6.236, 20.77], [2.229, 7.841, 22.437], [0.816, 9.591, 22.918], [8.732, 0.84, 24.022], [6.331, 6.714, 14.462], [2.301, 1.384, 16.767], [2.877, 5.105, 15.409], [1.019, 9.639, 20.705], [2.342, 9.23, 14.656], [4.345, 3.612, 15.19], [5.811, 1.534, 14.409], [6.154, 7.589, 18.612], [7.227, 10.521, 12.519], [9.355, 0.65, 15.816], [2.059, 0.547, 12.478], [8.654, 6.052, 14.783], [8.424, 4.656, 16.506], [1.226, 0.774, 18.538], [5.229, 8.728, 14.333], [0.874, 4.385, 18.781], [4.05, 6.396, 10.912], [5.26, 9.764, 17.977], [4.193, 6.437, 16.22], [2.577, 4.5, 20.107]]}, "run_times": ["melt and quench of 2 cells with the learned potential PET-MAD, 64 runs (164 atoms): 2,636 to 8,797 s each on 4 vCPUs (AMD EPYC, Intel Xeon).", "r²SCAN relaxation, 127 runs (164 atoms): 116 to 1,249 s each on 16 vCPUs (AMD EPYC, Intel Xeon).", "HSE06 single point, 4 runs (164 atoms): 659 to 1,110 s each on 16 vCPUs (Intel Xeon)."]}